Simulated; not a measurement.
{"formula": "KCuP2O6", "space_group": "C2/c", "property": "electric field gradients and quadrupole couplings", "method": {"name": "r²SCAN", "program": "dft", "known_error": "In our tests on 74 crystals, 83 quadrupole couplings of various elements lay typically 10% from the measured ones, and within 25% four times in five, though small ones can be far off."}, "notes": ["The gradients are for atoms at rest. Vzz is the tensor's principal value of largest size. A coupling is the size of eQVzz/h, for the isotope's tabulated quadrupole moment Q (Stone, IAEA, INDC(NDS)-0833, 2021). A site's number counts its element's sites in the structure's order.", "The remaining notes are on the crystal's structure and ground state.", "r²SCAN binds monovalent Cu in oxides too weakly against divalent Cu and the metal, by about 0.1 eV for each Cu atom in our test against measurement. So it makes Cu₂O unstable against CuO and Cu, though the real one is stable.", "r²SCAN puts Cu's and Ag's filled d levels too high, so such a compound's gap is typically 0.8 to 1.5 eV too narrow, and can close."], "structure": {"cell": {"a": 10.545, "b": 11.883, "c": 4.656, "beta": 99.09}, "sites": [["K", "4e", 0, 0.1222, 0.25], ["Cu", "4e", 0, 0.6755, 0.25], ["P", "8f", 0.2106, 0.4253, 0.1751], ["O", "8f", 0.1248, 0.3271, 0.0761], ["O", "8f", 0.1486, 0.0882, 0.7876], ["O", "8f", 0.1647, 0.4673, 0.4703]], "relaxed_in": "r²SCAN", "starting_structure": "a calculated one from the Alexandria database"}, "values": {"sites": {"K": {"Vzz_1e21_V_per_m2": -1.37, "asymmetry": 0.02, "isotope": "39K", "quadrupole_coupling_size_MHz": 2.0, "highest_NQR_line_MHz": 1.0}, "Cu": {"Vzz_1e21_V_per_m2": -9.04, "asymmetry": 0.18, "Vzz_axis": "towards a neighbouring O", "isotope": "63Cu", "quadrupole_coupling_size_MHz": 48.1, "highest_NQR_line_MHz": 24.2}, "P": {"Vzz_1e21_V_per_m2": -8.13, "asymmetry": 0.52}, "O1": {"Vzz_1e21_V_per_m2": 9.49, "asymmetry": 0.52, "isotope": "17O", "quadrupole_coupling_size_MHz": 5.88, "highest_NQR_line_MHz": 1.68}, "O2": {"Vzz_1e21_V_per_m2": 7.56, "asymmetry": 0.19, "isotope": "17O", "quadrupole_coupling_size_MHz": 4.68, "highest_NQR_line_MHz": 1.39}, "O3": {"Vzz_1e21_V_per_m2": 12.9, "asymmetry": 0.48, "isotope": "17O", "quadrupole_coupling_size_MHz": 8.01, "highest_NQR_line_MHz": 2.31}}}, "ground_state": {"method": "r²SCAN", "program": "dft", "energy_above_hull_meV_per_atom": 62, "magnetic_order": "none"}, "notes_on_the_results": {"notes": ["By Löwdin's projections, Cu's d orbitals hold 9.74 electrons, and dxy + dx²−y² − (dxz + dyz)/2 − dz² is +0.24, with z along the axis of Vzz. These counts move charge from anions to cations, so they compare only between sites with like neighbours, and to about 0.03 electron. A positive imbalance makes Vzz more positive, but uneven p orbitals, which aren't counted, often outweigh it."]}, "run_times": {"this_property": ["r²SCAN single point with electric field gradients (20 atoms, 144 k-points): 13 s on 16 vCPUs (Intel Xeon).", "r²SCAN single point (20 atoms, 144 k-points): 28 s on 16 vCPUs (Intel Xeon).", "Together these used 11 vCPU-minutes."]}}